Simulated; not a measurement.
{"material": "TiNi₂Ga on GaAs(001)", "family": "metallic compounds on III–V and II–VI semiconductors", "design": {"semiconductor": "GaAs", "face": "(001)", "contact": "TiNi2Ga"}, "name": "TiNi₂Ga on GaAs(001)", "semiconductor": "GaAs", "semiconductor_face": "(001)", "contact": "TiNi2Ga", "contact_structure": "relaxed from COD 1522461", "contact_space_group": "Fm-3m", "spin": "none, so any magnetic order is left out", "terminating_element": null, "segregated_element": null, "method": "Periodic cells of alternating semiconductor and contact, each with two interfaces and its own orientation of the contact, which takes the strain. The learned potential PET-MAD chose each cell's endings and arrangement. Our DFT code then relaxed all but the semiconductor's middle in r²SCAN (PAW, 480 eV). A barrier joins r²SCAN's Fermi level to the bulk's HSE06 band edges through the electrostatic potential in that middle, with spin–orbit coupling in the valence edge. It and the interface energy are means of the cell's two interfaces. The interface energy is against the bulk semiconductor and the strained contact, whose strain energy is the learned potential's, at the chemical potentials given, which are in the middle of any range that is left free, and against the pure element for any added atoms. That with no reservoir has each cell at the potentials that favour it least, of those that the two crystals allow. A relaxation has settled once its forces are under 0.12 eV/Å and the next step promises under 0.03 eV, or once they are under 0.35 eV/Å and two steps have gained under 0.03 eV.", "check_against_measurements": {"summary": "This method failed its comparison with measurements on such contacts. Against 47 published barriers of cleanly laid contacts on III–V crystals, nearly all pure metals and two on an antimony-covered face, it was 0.30 eV off (root mean square), and 0.19 eV too low on average. The difference between two contacts on one crystal was 0.22 eV off, which is worse than the 0.17 eV of predicting none, though the difference between two semiconductors under one metal did beat that. These compounds, the ordered alloys and interface energies are unchecked. So these values are this method's, and aren't known to be a real contact's.", "properties": {}}, "notes": ["arsenic's chemical potential is against its layers as r²SCAN relaxed them, which lie much further apart than in grey arsenic", "every interface is clean and at 0 K; the search lets the outer 3 to 4 Å of each crystal mix, which for a reactive metal can take up most or all of the contact, as that may be only 11 Å thick", "the search is short and can miss the lowest arrangement, and the barriers have no image lowering or band bending", "the k-mesh is shifted to leave out the zone's centre, so states at a band's very edge aren't sampled; a negative barrier means that the Fermi level lies in the band, and its size is rough", "VASP supplied the band edges' small steps from the k-mesh to the true extrema, and the spin–orbit shift"], "caution": "Some of these results are doubtful; see the notes after them.", "electron_barrier_eV": 0.31, "hole_barrier_eV": 0.91, "hse06_band_gap_eV": 1.23, "interface_energy_J_per_m2": 0.91, "interface_energy_with_no_reservoir_J_per_m2": 1.3, "values_are": "means over the cells", "cells_without_a_result": 0, "barrier_standard_error_eV": 0.09, "barrier_standard_error_is": "from these cells' scatter", "chemical_potentials_against_the_elements_eV": {"Ga": -0.45, "As": -0.45, "Ti": -0.89, "Ni": -0.45}, "cells": [{"contact_face": "(100)", "contact_strains_percent": [-2.8, -2.8], "area_angstrom2": 64.3, "formula": "As36Ga48Ni36Ti18", "electron_barrier_eV": 0.17, "hole_barrier_eV": 1.06, "interface_energy_J_per_m2": 0.75, "k_mesh": [4, 4, 1], "largest_force_eV_per_angstrom": 0.113, "relaxation_settled": true, "thickest_mixed_layer_angstrom": 0.2, "contact_atoms": 70, "contact_atoms_over_3.6_angstrom_from_the_semiconductors": 48, "structure_from_the_learned_potential": {"lattice_angstrom": [[8.019, 0.0, 0.0], [0.0, 8.019, 0.0], [2.034, -1.999, 37.537]], "species": ["Ni", "Ni", "Ni", "Ni", "Ni", "Ni", "Ni", "Ni", "Ga", "Ga", "Ga", "Ti", "Ti", "Ti", "Ti", "Ga", "Ni", "Ni", "Ni", "Ni", "Ni", "Ni", "As", "As", "As", "As", "Ti", "Ga", "Ga", "Ga", "Ga", "As", "As", "As", "As", "Ga", "Ga", "Ga", "Ga", "As", "As", "As", "As", "Ga", "Ga", "Ga", "Ga", "As", "As", "As", "As", "Ga", "Ga", "Ga", "Ga", "As", "As", "As", "As", "Ga", "Ga", "Ga", "Ga", "As", "As", "As", "As", "Ga", "Ga", "Ga", "Ga", "As", "As", "As", "As", "Ga", "Ga", "Ga", "Ga", "As", "As", "As", "As", "Ga", "Ga", "Ga", "Ga", "Ti", "As", "As", "As", "As", "Ni", "Ni", "Ni", "Ni", "Ni", "Ni", "Ga", "Ti", "Ti", "Ga", "Ga", "Ti", "Ti", "Ga", "Ni", "Ni", "Ni", "Ni", "Ni", "Ni", "Ni", "Ni", "Ga", "Ga", "Ga", "Ga", "Ti", "Ti", "Ti", "Ti", "Ni", "Ni", "Ni", "Ni", "Ni", "Ni", "Ni", "Ni", "Ga", "Ga", "Ga", "Ga", "Ti", "Ti", "Ti", "Ti"], "cartesian_positions_angstrom": [[3.98, 8.014, -15.748], [0.037, 8.017, -15.748], [6.014, 6.018, -15.72], [6.015, 1.993, -15.712], [3.972, 4.001, -15.627], [0.045, 4.002, -15.632], [2.008, 2.015, -15.605], [2.01, 5.984, -15.588], [2.007, 8.012, -14.22], [6.016, 8.014, -14.223], [6.017, 4.005, -14.168], [4.097, 6.039, -14.143], [7.936, 1.97, -14.144], [4.094, 1.968, -14.142], [7.933, 6.039, -14.145], [2.006, 3.998, -14.098], [7.999, 4.005, -12.772], [4.035, 4.005, -12.774], [2.004, 6.085, -12.729], [2.004, 1.916, -12.725], [3.974, 8.015, -12.678], [0.042, 8.014, -12.686], [7.965, 2.047, -11.431], [7.965, 5.961, -11.433], [4.064, 5.959, -11.431], [4.064, 2.05, -11.43], [6.02, 8.017, -11.414], [2.005, 1.99, -10.0], [2.005, 6.02, -10.004], [6.013, 5.88, -9.854], [6.013, 2.125, -9.848], [2.005, 4.005, -8.585], [2.005, 8.013, -8.587], [6.017, 8.009, -8.52], [6.016, 4.003, -8.381], [0.047, -0.002, -7.12], [3.965, -0.002, -7.122], [3.922, 4.008, -7.067], [0.09, 4.008, -7.066], [4.005, 6.023, -5.685], [4.005, 1.992, -5.686], [8.025, 6.023, -5.684], [8.025, 1.992, -5.684], [6.015, 2.005, -4.253], [6.015, 6.015, -4.253], [2.005, 2.005, -4.253], [2.005, 6.015, -4.253], [6.015, 4.01, -2.835], [6.015, 0.0, -2.835], [2.005, 4.01, -2.835], [2.005, 0.0, -2.835], [0.0, 0.0, -1.418], [0.0, 4.01, -1.418], [4.01, 0.0, -1.418], [4.01, 4.01, -1.418], [0.0, 2.005, 0.0], [0.0, 6.015, 0.0], [4.01, 2.005, 0.0], [4.01, 6.015, 0.0], [2.005, 6.015, 1.418], [2.005, 2.005, 1.418], [6.015, 6.015, 1.418], [6.015, 2.005, 1.418], [2.005, 0.0, 2.835], [2.005, 4.01, 2.835], [6.015, 0.0, 2.835], [6.015, 4.01, 2.835], [4.01, 4.01, 4.253], [4.01, 0.0, 4.253], [8.019, 4.01, 4.253], [8.019, 0.0, 4.253], [4.023, 6.022, 5.677], [4.022, 1.996, 5.677], [8.008, 6.016, 5.691], [8.009, 2.003, 5.69], [2.014, 6.102, 7.063], [2.014, 1.925, 7.064], [6.006, 1.974, 7.123], [6.006, 6.048, 7.124], [2.01, 4.012, 8.383], [5.89, 4.009, 8.535], [6.022, 8.02, 8.577], [2.045, 0.002, 8.582], [0.048, 4.014, 9.712], [0.017, 8.021, 9.957], [3.729, 4.01, 10.04], [4.051, 0.003, 10.03], [5.961, 4.009, 11.339], [0.048, 2.098, 11.382], [0.055, 5.924, 11.383], [4.018, 6.04, 11.522], [4.021, 1.982, 11.523], [7.968, 0.002, 12.576], [6.089, 5.994, 12.736], [6.089, 2.021, 12.74], [1.984, 2.036, 12.792], [1.986, 5.974, 12.795], [0.035, 4.01, 12.942], [2.045, 8.017, 14.144], [4.053, 2.002, 14.173], [4.054, 6.009, 14.171], [6.014, 8.019, 14.204], [2.095, 4.004, 14.244], [0.026, 1.935, 14.247], [0.024, 6.083, 14.246], [5.992, 4.006, 14.253], [4.02, 8.008, 15.67], [0.024, 4.017, 15.679], [4.047, 4.009, 15.723], [2.034, 6.045, 15.716], [2.033, 1.968, 15.725], [6.06, 6.033, 15.759], [6.061, 1.988, 15.765], [0.035, 8.017, 15.824], [0.041, 2.026, 17.285], [0.041, 5.993, 17.303], [4.035, 1.996, 17.23], [4.034, 6.014, 17.252], [2.04, -0.01, 17.279], [2.017, 4.016, 17.257], [6.037, -0.008, 17.28], [6.066, 4.016, 17.265], [4.038, 0.014, 18.777], [4.038, 3.994, 18.738], [0.033, 0.016, 18.816], [0.041, 3.998, 18.866], [2.058, 2.013, 18.791], [2.056, 6.004, 18.836], [6.025, 2.01, 18.774], [6.026, 6.01, 18.819], [6.022, 8.04, 20.329], [6.012, 3.985, 20.331], [2.058, 8.04, 20.333], [2.071, 3.986, 20.342], [0.027, 6.021, 20.317], [0.027, 2.001, 20.337], [4.042, 6.009, 20.322], [4.043, 2.007, 20.353]]}, "structure_relaxed_in_r2scan": {"lattice_angstrom": [[8.019, 0.0, 0.0], [0.0, 8.019, 0.0], [2.036, -2.0, 37.545]], "species": ["Ni", "Ni", "Ni", "Ni", "Ni", "Ni", "Ni", "Ni", "Ga", "Ga", "Ga", "Ti", "Ti", "Ti", "Ti", "Ga", "Ni", "Ni", "Ni", "Ni", "Ni", "Ni", "As", "As", "As", "As", "Ti", "Ga", "Ga", "Ga", "Ga", "As", "As", "As", "As", "Ga", "Ga", "Ga", "Ga", "As", "As", "As", "As", "Ga", "Ga", "Ga", "Ga", "As", "As", "As", "As", "Ga", "Ga", "Ga", "Ga", "As", "As", "As", "As", "Ga", "Ga", "Ga", "Ga", "As", "As", "As", "As", "Ga", "Ga", "Ga", "Ga", "As", "As", "As", "As", "Ga", "Ga", "Ga", "Ga", "As", "As", "As", "As", "Ga", "Ga", "Ga", "Ga", "Ti", "As", "As", "As", "As", "Ni", "Ni", "Ni", "Ni", "Ni", "Ni", "Ga", "Ti", "Ti", "Ga", "Ga", "Ti", "Ti", "Ga", "Ni", "Ni", "Ni", "Ni", "Ni", "Ni", "Ni", "Ni", "Ga", "Ga", "Ga", "Ga", "Ti", "Ti", "Ti", "Ti", "Ni", "Ni", "Ni", "Ni", "Ni", "Ni", "Ni", "Ni", "Ga", "Ga", "Ga", "Ga", "Ti", "Ti", "Ti", "Ti"], "cartesian_positions_angstrom": [[3.976, 8.016, -15.713], [0.037, 8.013, -15.713], [6.012, 6.004, -15.708], [6.012, 2.006, -15.721], [4.016, 4.005, -15.657], [-0.0, 4.007, -15.665], [2.011, 2.001, -15.596], [2.006, 6.006, -15.591], [2.007, 8.015, -14.161], [6.015, 8.016, -14.236], [6.016, 4.004, -14.15], [4.072, 6.009, -14.152], [7.96, 2.003, -14.156], [4.072, 2.002, -14.152], [7.959, 6.008, -14.156], [2.007, 4.003, -14.151], [8.007, 4.005, -12.759], [4.025, 4.005, -12.756], [2.005, 6.025, -12.759], [2.004, 1.983, -12.757], [4.064, 8.015, -12.723], [-0.052, 8.015, -12.728], [7.97, 2.029, -11.429], [7.971, 5.982, -11.429], [4.06, 5.982, -11.428], [4.061, 2.03, -11.428], [6.016, 8.016, -11.388], [2.005, 1.978, -10.018], [2.006, 6.034, -10.018], [6.016, 5.846, -9.863], [6.016, 2.165, -9.861], [2.006, 4.006, -8.589], [2.006, 8.016, -8.566], [6.016, 8.015, -8.527], [6.016, 4.007, -8.357], [0.036, -0.002, -7.128], [3.976, -0.002, -7.129], [3.915, 4.008, -7.065], [0.097, 4.008, -7.065], [4.005, 6.027, -5.675], [4.005, 1.99, -5.675], [8.024, 6.026, -5.674], [8.024, 1.99, -5.674], [6.015, 2.005, -4.253], [6.015, 6.015, -4.253], [2.005, 2.005, -4.253], [2.005, 6.015, -4.253], [6.015, 4.01, -2.835], [6.015, 0.0, -2.835], [2.005, 4.01, -2.835], [2.005, 0.0, -2.835], [0.0, 0.0, -1.418], [0.0, 4.01, -1.418], [4.01, 0.0, -1.418], [4.01, 4.01, -1.418], [0.0, 2.005, 0.0], [0.0, 6.015, 0.0], [4.01, 2.005, 0.0], [4.01, 6.015, 0.0], [2.005, 6.015, 1.418], [2.005, 2.005, 1.418], [6.015, 6.015, 1.418], [6.015, 2.005, 1.418], [2.005, 0.0, 2.835], [2.005, 4.01, 2.835], [6.015, 0.0, 2.835], [6.015, 4.01, 2.835], [4.01, 4.01, 4.253], [4.01, 0.0, 4.253], [8.019, 4.01, 4.253], [8.019, 0.0, 4.253], [4.02, 6.025, 5.665], [4.02, 1.995, 5.665], [8.004, 6.017, 5.681], [8.004, 2.002, 5.681], [2.011, 6.107, 7.066], [2.011, 1.913, 7.066], [6.002, 1.973, 7.125], [6.001, 6.045, 7.126], [2.003, 4.01, 8.362], [5.863, 4.008, 8.508], [6.024, 8.019, 8.569], [2.033, 0.0, 8.592], [0.046, 4.01, 9.701], [0.004, 8.021, 10.006], [3.707, 4.007, 10.037], [4.055, -0.001, 10.044], [6.01, 4.008, 11.325], [0.064, 2.124, 11.416], [0.065, 5.895, 11.415], [4.033, 6.028, 11.498], [4.032, 1.987, 11.501], [7.974, 0.0, 12.543], [6.073, 5.955, 12.753], [6.072, 2.06, 12.759], [2.027, 2.031, 12.8], [2.027, 5.984, 12.794], [0.014, 4.009, 13.001], [2.028, 8.015, 14.153], [4.052, 1.991, 14.183], [4.052, 6.022, 14.182], [6.033, 8.016, 14.178], [2.086, 4.01, 14.239], [0.031, 1.928, 14.259], [0.031, 6.09, 14.26], [6.006, 4.01, 14.295], [4.027, 8.01, 15.684], [0.05, 4.013, 15.711], [4.028, 4.01, 15.718], [2.048, 6.031, 15.715], [2.047, 1.984, 15.709], [6.047, 6.055, 15.77], [6.05, 1.962, 15.766], [0.028, 8.016, 15.828], [0.043, 2.019, 17.289], [0.043, 6.0, 17.295], [4.036, 2.0, 17.236], [4.035, 6.013, 17.253], [2.044, 0.001, 17.283], [2.036, 4.005, 17.276], [6.038, 0.0, 17.297], [6.058, 4.007, 17.268], [4.033, 0.014, 18.783], [4.045, 3.994, 18.76], [0.043, 0.01, 18.827], [0.04, 4.005, 18.842], [2.066, 2.006, 18.812], [2.058, 6.008, 18.814], [6.016, 2.014, 18.788], [6.023, 5.998, 18.793], [6.022, 8.023, 20.333], [6.023, 4.004, 20.341], [2.063, 8.022, 20.347], [2.063, 4.005, 20.345], [0.03, 6.014, 20.314], [0.029, 2.006, 20.309], [4.045, 6.009, 20.332], [4.047, 2.008, 20.349]]}}, {"contact_face": "(110)", "contact_strains_percent": [3.1, -2.8], "area_angstrom2": 96.5, "formula": "As54Ga76Ni55Ti28", "electron_barrier_eV": 0.29, "hole_barrier_eV": 0.94, "interface_energy_J_per_m2": 1.0, "rough_electron_barriers_at_the_semiconductors_upper_and_lower_faces_from_the_field_in_its_middle_eV": [0.51, 0.07], "k_mesh": [4, 2, 1], "largest_force_eV_per_angstrom": 0.077, "relaxation_settled": true, "thickest_mixed_layer_angstrom": 0.0, "contact_atoms": 111, "contact_atoms_over_3.6_angstrom_from_the_semiconductors": 82, "structure_from_the_learned_potential": {"lattice_angstrom": [[8.019, 0.0, 0.0], [0.0, 12.029, 0.0], [4.019, -2.082, 38.815]], "species": ["Ti", "Ti", "Ti", "Ti", "Ni", "Ni", "Ni", "Ni", "Ga", "Ga", "Ga", "Ga", "Ni", "Ni", "Ni", "Ni", "Ni", "Ni", "Ni", "Ni", "Ga", "Ga", "Ga", "Ga", "Ti", "Ti", "Ti", "Ti", "Ni", "Ni", "Ni", "Ni", "As", "As", "As", "As", "As", "As", "Ga", "Ga", "Ga", "Ga", "Ga", "Ga", "As", "As", "As", "As", "As", "As", "Ga", "Ga", "Ga", "Ga", "Ga", "Ga", "As", "As", "As", "As", "As", "As", "Ga", "Ga", "Ga", "Ga", "Ga", "Ga", "As", "As", "As", "As", "As", "As", "Ga", "Ga", "Ga", "Ga", "Ga", "Ga", "As", "As", "As", "As", "As", "As", "Ga", "Ga", "Ga", "Ga", "Ga", "Ga", "As", "As", "As", "As", "As", "As", "Ga", "Ga", "Ga", "Ga", "Ga", "Ga", "As", "As", "As", "As", "As", "As", "Ga", "Ga", "Ga", "Ga", "Ga", "Ga", "As", "As", "As", "As", "As", "As", "Ga", "Ga", "Ga", "Ga", "Ga", "Ga", "As", "As", "As", "As", "As", "As", "Ti", "Ti", "Ti", "Ti", "Ga", "Ga", "Ni", "Ni", "Ni", "Ga", "Ga", "Ni", "Ni", "Ni", "Ni", "Ni", "Ni", "Ni", "Ni", "Ni", "Ni", "Ni", "Ni", "Ga", "Ga", "Ga", "Ti", "Ga", "Ti", "Ti", "Ti", "Ni", "Ni", "Ni", "Ni", "Ti", "Ti", "Ti", "Ti", "Ga", "Ga", "Ga", "Ga", "Ni", "Ni", "Ni", "Ni", "Ni", "Ni", "Ni", "Ni", "Ti", "Ti", "Ti", "Ti", "Ga", "Ga", "Ga", "Ga", "Ni", "Ni", "Ni", "Ni", "Ni", "Ni", "Ni", "Ni", "Ti", "Ti", "Ti", "Ti", "Ga", "Ga", "Ga", "Ga", "Ni", "Ni", "Ni", "Ni"], "cartesian_positions_angstrom": [[4.009, 8.01, -15.454], [-0.001, 8.011, -15.453], [4.009, 1.993, -15.291], [-0.001, 1.995, -15.29], [2.006, 9.65, -15.325], [6.015, 6.362, -15.321], [6.015, 9.651, -15.324], [2.003, 6.362, -15.32], [4.009, 4.952, -15.271], [-0.001, 4.949, -15.271], [4.009, 11.063, -15.272], [-0.0, 11.061, -15.272], [6.014, 0.391, -15.262], [2.003, 0.392, -15.252], [2.005, 3.594, -15.243], [6.012, 3.594, -15.232], [4.016, 6.659, -13.469], [4.014, 9.36, -13.467], [0.006, 6.658, -13.469], [0.005, 9.36, -13.466], [6.018, 1.982, -13.429], [2.008, 1.99, -13.43], [6.018, 8.009, -13.441], [2.009, 8.008, -13.441], [6.017, 10.919, -13.197], [2.007, 10.916, -13.196], [2.006, 5.101, -13.193], [6.016, 5.104, -13.191], [4.017, 3.427, -13.044], [8.023, 3.427, -13.043], [4.014, 0.554, -13.036], [0.008, 0.555, -13.035], [8.016, 5.382, -11.498], [4.006, 5.382, -11.498], [8.017, 10.635, -11.495], [4.008, 10.634, -11.495], [4.022, 1.996, -11.229], [0.013, 1.996, -11.228], [6.01, 5.824, -10.0], [2.001, 5.824, -10.0], [6.013, 10.203, -9.997], [2.003, 10.203, -9.997], [6.026, 1.999, -9.788], [2.017, 1.999, -9.788], [6.015, 8.012, -8.802], [2.005, 8.012, -8.802], [6.018, 3.993, -8.407], [2.008, 3.993, -8.406], [2.006, 0.005, -8.406], [6.016, 0.005, -8.406], [8.019, 8.018, -7.252], [4.01, 8.018, -7.252], [4.013, 4.022, -7.006], [0.003, 4.022, -7.006], [0.001, 12.012, -7.006], [4.011, 12.012, -7.006], [4.01, 2.002, -5.646], [4.01, 6.07, -5.71], [4.01, 9.964, -5.709], [8.02, 2.002, -5.646], [8.02, 6.07, -5.71], [8.02, 9.964, -5.709], [6.015, 10.024, -4.253], [6.015, 2.005, -4.253], [6.015, 6.015, -4.253], [2.005, 10.024, -4.253], [2.005, 2.005, -4.253], [2.005, 6.015, -4.253], [6.015, 0.0, -2.835], [6.015, 4.01, -2.835], [6.015, 8.019, -2.835], [2.005, 12.029, -2.835], [2.005, 4.01, -2.835], [2.005, 8.019, -2.835], [0.0, 8.019, -1.418], [0.0, 0.0, -1.418], [0.0, 4.01, -1.418], [4.01, 8.019, -1.418], [4.01, 0.0, -1.418], [4.01, 4.01, -1.418], [0.0, 10.024, 0.0], [0.0, 2.005, 0.0], [0.0, 6.015, 0.0], [4.01, 10.024, 0.0], [4.01, 2.005, 0.0], [4.01, 6.015, 0.0], [2.005, 6.015, 1.418], [2.005, 10.024, 1.418], [2.005, 2.005, 1.418], [6.015, 6.015, 1.418], [6.015, 10.024, 1.418], [6.015, 2.005, 1.418], [2.005, 8.019, 2.835], [2.005, 12.029, 2.835], [2.005, 4.01, 2.835], [6.015, 8.019, 2.835], [6.015, 12.029, 2.835], [6.015, 4.01, 2.835], [4.01, 4.01, 4.253], [4.01, 8.019, 4.253], [4.01, 0.0, 4.253], [8.019, 4.01, 4.253], [8.019, 8.019, 4.253], [8.019, 0.0, 4.253], [4.011, 6.009, 5.662], [4.011, 10.023, 5.68], [4.003, 2.009, 5.69], [8.021, 6.011, 5.661], [8.02, 10.025, 5.678], [8.012, 2.01, 5.687], [6.017, 6.017, 7.065], [2.006, 6.016, 7.064], [6.018, 10.046, 7.099], [2.004, 10.046, 7.099], [6.008, 1.994, 7.113], [1.994, 1.995, 7.113], [6.052, 8.0, 8.49], [2.015, 8.0, 8.489], [6.014, 4.04, 8.526], [6.0, 0.001, 8.545], [1.992, 4.04, 8.527], [1.988, 0.0, 8.545], [4.038, 8.05, 9.864], [4.002, 4.025, 9.929], [0.03, 7.958, 9.92], [3.991, 0.006, 9.963], [8.001, 11.998, 9.965], [8.011, 3.993, 9.955], [3.946, 9.962, 11.362], [7.957, 9.91, 11.367], [4.005, 2.083, 11.402], [-0.004, 2.028, 11.394], [4.035, 6.062, 11.407], [0.016, 5.994, 11.462], [5.977, 9.086, 13.048], [2.009, 9.085, 13.05], [6.025, 2.751, 13.053], [1.985, 2.755, 13.054], [1.975, 5.925, 13.146], [6.038, 5.928, 13.144], [4.003, 4.454, 13.296], [3.99, 7.398, 13.35], [8.002, 7.437, 13.369], [6.014, 11.934, 13.558], [2.001, 11.935, 13.557], [4.014, 10.559, 13.591], [4.005, 1.291, 13.582], [0.005, 10.536, 13.583], [8.014, 1.274, 13.586], [2.013, 4.377, 15.057], [5.994, 4.377, 15.05], [6.014, 7.444, 15.125], [1.985, 7.441, 15.126], [6.02, 1.602, 15.305], [6.003, 10.259, 15.324], [1.99, 1.602, 15.305], [2.006, 10.261, 15.325], [8.014, 3.032, 15.271], [4.001, 8.848, 15.339], [4.004, 2.98, 15.323], [-0.008, 5.866, 15.244], [8.012, 8.862, 15.35], [4.003, 5.918, 15.279], [4.005, 11.949, 15.528], [8.015, 11.935, 15.528], [4.009, 1.506, 17.441], [4.008, 7.377, 17.41], [-0.003, 1.52, 17.406], [-0.001, 7.322, 17.335], [1.995, 8.858, 17.37], [1.996, 2.987, 17.353], [6.018, 8.858, 17.37], [6.019, 2.989, 17.351], [6.008, 5.913, 17.278], [6.011, 11.945, 17.364], [2.009, 5.913, 17.279], [2.005, 11.947, 17.365], [-0.001, 10.363, 17.444], [-0.001, 4.484, 17.424], [4.008, 10.341, 17.418], [4.008, 4.461, 17.375], [1.996, 10.437, 19.372], [2.003, 4.445, 19.4], [6.026, 10.436, 19.372], [6.018, 4.446, 19.398], [8.019, 5.931, 19.423], [8.019, 11.949, 19.404], [4.01, 5.916, 19.423], [4.01, 11.936, 19.403], [4.011, 2.93, 19.422], [4.011, 8.931, 19.422], [0.001, 2.921, 19.422], [0.001, 8.905, 19.409], [6.005, 7.395, 19.409], [6.011, 1.42, 19.376], [2.017, 7.394, 19.407], [2.012, 1.419, 19.377], [0.003, 7.48, 21.421], [0.002, 1.388, 21.484], [4.014, 7.479, 21.417], [4.014, 1.386, 21.478], [6.018, 2.894, 21.432], [6.019, 8.957, 21.427], [2.007, 2.891, 21.434], [2.006, 8.955, 21.425], [2.009, 11.941, 21.489], [2.01, 5.92, 21.465], [6.019, 11.939, 21.488], [6.018, 5.919, 21.465], [4.013, 4.365, 21.428], [4.012, 10.466, 21.491], [0.006, 4.369, 21.422], [0.005, 10.464, 21.481]]}, "structure_relaxed_in_r2scan": {"lattice_angstrom": [[8.019, 0.0, 0.0], [0.0, 12.029, 0.0], [4.009, -2.078, 38.84]], "species": ["Ti", "Ti", "Ti", "Ti", "Ni", "Ni", "Ni", "Ni", "Ga", "Ga", "Ga", "Ga", "Ni", "Ni", "Ni", "Ni", "Ni", "Ni", "Ni", "Ni", "Ga", "Ga", "Ga", "Ga", "Ti", "Ti", "Ti", "Ti", "Ni", "Ni", "Ni", "Ni", "As", "As", "As", "As", "As", "As", "Ga", "Ga", "Ga", "Ga", "Ga", "Ga", "As", "As", "As", "As", "As", "As", "Ga", "Ga", "Ga", "Ga", "Ga", "Ga", "As", "As", "As", "As", "As", "As", "Ga", "Ga", "Ga", "Ga", "Ga", "Ga", "As", "As", "As", "As", "As", "As", "Ga", "Ga", "Ga", "Ga", "Ga", "Ga", "As", "As", "As", "As", "As", "As", "Ga", "Ga", "Ga", "Ga", "Ga", "Ga", "As", "As", "As", "As", "As", "As", "Ga", "Ga", "Ga", "Ga", "Ga", "Ga", "As", "As", "As", "As", "As", "As", "Ga", "Ga", "Ga", "Ga", "Ga", "Ga", "As", "As", "As", "As", "As", "As", "Ga", "Ga", "Ga", "Ga", "Ga", "Ga", "As", "As", "As", "As", "As", "As", "Ti", "Ti", "Ti", "Ti", "Ga", "Ga", "Ni", "Ni", "Ni", "Ga", "Ga", "Ni", "Ni", "Ni", "Ni", "Ni", "Ni", "Ni", "Ni", "Ni", "Ni", "Ni", "Ni", "Ga", "Ga", "Ga", "Ti", "Ga", "Ti", "Ti", "Ti", "Ni", "Ni", "Ni", "Ni", "Ti", "Ti", "Ti", "Ti", "Ga", "Ga", "Ga", "Ga", "Ni", "Ni", "Ni", "Ni", "Ni", "Ni", "Ni", "Ni", "Ti", "Ti", "Ti", "Ti", "Ga", "Ga", "Ga", "Ga", "Ni", "Ni", "Ni", "Ni", "Ni", "Ni", "Ni", "Ni", "Ti", "Ti", "Ti", "Ti", "Ga", "Ga", "Ga", "Ga", "Ni", "Ni", "Ni", "Ni"], "cartesian_positions_angstrom": [[4.012, 8.013, -15.429], [0.002, 8.009, -15.43], [4.011, 1.991, -15.292], [0.001, 1.992, -15.293], [2.006, 9.635, -15.296], [6.015, 6.383, -15.294], [6.02, 9.636, -15.295], [2.01, 6.382, -15.294], [4.012, 4.943, -15.284], [0.002, 4.946, -15.287], [4.012, 11.07, -15.289], [0.003, 11.073, -15.286], [6.015, 0.443, -15.292], [2.008, 0.444, -15.281], [2.006, 3.545, -15.253], [6.017, 3.545, -15.241], [4.013, 6.633, -13.46], [4.013, 9.392, -13.461], [0.004, 6.634, -13.461], [0.003, 9.389, -13.462], [6.017, 1.974, -13.389], [2.008, 1.982, -13.389], [6.017, 8.012, -13.398], [2.008, 8.011, -13.398], [6.019, 10.969, -13.214], [2.006, 10.966, -13.213], [2.006, 5.059, -13.21], [6.018, 5.063, -13.208], [4.015, 3.425, -13.025], [8.021, 3.421, -13.023], [4.011, 0.556, -13.0], [0.006, 0.561, -12.999], [8.023, 5.377, -11.474], [4.012, 5.379, -11.474], [8.022, 10.637, -11.473], [4.012, 10.637, -11.473], [4.02, 2.003, -11.22], [0.011, 2.003, -11.217], [6.017, 5.831, -10.015], [2.007, 5.831, -10.014], [6.017, 10.199, -10.013], [2.007, 10.199, -10.014], [6.024, 2.003, -9.799], [2.015, 2.004, -9.799], [6.016, 8.015, -8.772], [2.006, 8.016, -8.772], [6.018, 4.001, -8.405], [2.009, 4.001, -8.404], [2.008, 0.004, -8.408], [6.018, 0.004, -8.407], [8.021, 8.017, -7.257], [4.011, 8.017, -7.257], [4.013, 4.03, -7.017], [0.003, 4.03, -7.017], [0.003, 12.006, -7.019], [4.012, 12.006, -7.019], [4.01, 2.003, -5.645], [4.01, 6.073, -5.694], [4.01, 9.963, -5.695], [8.02, 2.003, -5.645], [8.02, 6.073, -5.695], [8.02, 9.964, -5.695], [6.015, 10.024, -4.253], [6.015, 2.005, -4.253], [6.015, 6.015, -4.253], [2.005, 10.024, -4.253], [2.005, 2.005, -4.253], [2.005, 6.015, -4.253], [6.015, 0.0, -2.835], [6.015, 4.01, -2.835], [6.015, 8.019, -2.835], [2.005, 12.029, -2.835], [2.005, 4.01, -2.835], [2.005, 8.019, -2.835], [0.0, 8.019, -1.418], [0.0, 0.0, -1.418], [0.0, 4.01, -1.418], [4.01, 8.019, -1.418], [4.01, 0.0, -1.418], [4.01, 4.01, -1.418], [0.0, 10.024, 0.0], [0.0, 2.005, 0.0], [0.0, 6.015, 0.0], [4.01, 10.024, 0.0], [4.01, 2.005, 0.0], [4.01, 6.015, 0.0], [2.005, 6.015, 1.418], [2.005, 10.024, 1.418], [2.005, 2.005, 1.418], [6.015, 6.015, 1.418], [6.015, 10.024, 1.418], [6.015, 2.005, 1.418], [2.005, 8.019, 2.835], [2.005, 12.029, 2.835], [2.005, 4.01, 2.835], [6.015, 8.019, 2.835], [6.015, 12.029, 2.835], [6.015, 4.01, 2.835], [4.01, 4.01, 4.253], [4.01, 8.019, 4.253], [4.01, 0.0, 4.253], [8.019, 4.01, 4.253], [8.019, 8.019, 4.253], [8.019, 0.0, 4.253], [4.009, 6.008, 5.654], [4.01, 10.021, 5.673], [4.006, 2.006, 5.684], [8.019, 6.009, 5.652], [8.02, 10.024, 5.668], [8.015, 2.006, 5.68], [6.015, 6.004, 7.065], [2.003, 6.004, 7.065], [6.018, 10.037, 7.102], [2.002, 10.037, 7.101], [6.013, 1.981, 7.12], [1.998, 1.981, 7.12], [6.037, 7.99, 8.475], [1.995, 7.99, 8.476], [6.016, 4.026, 8.515], [6.009, -0.014, 8.546], [1.989, 4.026, 8.515], [1.998, -0.014, 8.545], [4.018, 8.033, 9.864], [4.002, 4.006, 9.931], [0.008, 7.925, 9.929], [4.003, -0.02, 9.994], [8.013, 11.967, 9.992], [8.012, 3.966, 9.962], [3.998, 9.923, 11.371], [8.007, 9.868, 11.375], [4.005, 2.068, 11.387], [-0.004, 2.009, 11.382], [4.014, 6.048, 11.385], [0.002, 5.963, 11.464], [5.986, 9.121, 13.061], [2.015, 9.12, 13.062], [6.022, 2.762, 13.057], [1.985, 2.765, 13.058], [1.984, 5.932, 13.147], [6.029, 5.936, 13.146], [4.006, 4.464, 13.254], [4.001, 7.432, 13.305], [8.013, 7.462, 13.327], [6.008, 11.948, 13.532], [1.995, 11.948, 13.533], [4.0, 10.599, 13.594], [4.002, 1.307, 13.578], [-0.01, 10.571, 13.584], [8.012, 1.278, 13.582], [2.015, 4.395, 15.099], [5.994, 4.393, 15.092], [6.022, 7.443, 15.16], [1.986, 7.441, 15.16], [6.012, 1.609, 15.294], [6.007, 10.28, 15.331], [1.996, 1.609, 15.294], [2.002, 10.28, 15.332], [8.014, 3.021, 15.272], [4.004, 8.877, 15.317], [4.004, 2.985, 15.311], [-0.005, 5.869, 15.187], [8.014, 8.887, 15.328], [4.006, 5.932, 15.222], [4.004, 11.973, 15.52], [8.014, 11.957, 15.518], [4.008, 1.464, 17.476], [4.008, 7.374, 17.319], [-0.004, 1.485, 17.444], [-0.002, 7.323, 17.25], [1.995, 8.874, 17.368], [2.0, 2.976, 17.359], [6.019, 8.875, 17.368], [6.015, 2.977, 17.358], [6.009, 5.916, 17.277], [6.011, 11.953, 17.405], [2.005, 5.916, 17.278], [2.002, 11.955, 17.406], [-0.002, 10.409, 17.455], [-0.001, 4.488, 17.352], [4.006, 10.388, 17.44], [4.007, 4.482, 17.293], [2.002, 10.401, 19.416], [2.001, 4.431, 19.43], [6.016, 10.4, 19.418], [6.014, 4.432, 19.428], [8.019, 5.93, 19.391], [8.019, 11.948, 19.44], [4.009, 5.923, 19.394], [4.01, 11.937, 19.44], [4.009, 2.953, 19.419], [4.009, 8.91, 19.417], [-0.001, 2.945, 19.427], [-0.001, 8.9, 19.406], [6.011, 7.417, 19.431], [6.012, 1.458, 19.42], [2.005, 7.416, 19.431], [2.007, 1.457, 19.422], [-0.001, 7.443, 21.407], [-0.001, 1.386, 21.493], [4.009, 7.443, 21.415], [4.011, 1.391, 21.49], [6.016, 2.908, 21.466], [6.016, 8.949, 21.46], [2.004, 2.906, 21.468], [2.004, 8.947, 21.459], [2.006, 11.947, 21.486], [2.006, 5.926, 21.471], [6.014, 11.944, 21.486], [6.014, 5.926, 21.471], [4.009, 4.408, 21.414], [4.009, 10.465, 21.497], [-0.0, 4.416, 21.431], [0.001, 10.471, 21.497]]}}, {"contact_face": "(100)", "contact_strains_percent": [-2.8, -2.8], "area_angstrom2": 80.4, "formula": "As45Ga65Ni45Ti26", "electron_barrier_eV": 0.48, "hole_barrier_eV": 0.74, "interface_energy_J_per_m2": 0.97, "rough_electron_barriers_at_the_semiconductors_upper_and_lower_faces_from_the_field_in_its_middle_eV": [0.54, 0.43], "k_mesh": [4, 4, 1], "largest_force_eV_per_angstrom": 0.076, "relaxation_settled": true, "thickest_mixed_layer_angstrom": 0.2, "contact_atoms": 96, "contact_atoms_over_3.6_angstrom_from_the_semiconductors": 71, "structure_from_the_learned_potential": {"lattice_angstrom": [[4.01, 8.019, 0.0], [-8.019, 4.01, 0.0], [-3.172, -2.191, 39.39]], "species": ["Ni", "Ni", "Ni", "Ni", "Ni", "Ni", "Ni", "Ni", "Ni", "Ni", "Ga", "Ga", "Ti", "Ga", "Ga", "Ga", "Ti", "Ti", "Ti", "Ti", "Ni", "Ni", "Ni", "Ni", "As", "As", "As", "As", "Ti", "As", "Ga", "Ga", "Ga", "Ga", "Ga", "As", "As", "As", "As", "As", "Ga", "Ga", "Ga", "Ga", "Ga", "As", "As", "As", "As", "As", "Ga", "Ga", "Ga", "Ga", "Ga", "As", "As", "As", "As", "As", "Ga", "Ga", "Ga", "Ga", "Ga", "As", "As", "As", "As", "As", "Ga", "Ga", "Ga", "Ga", "Ga", "As", "As", "As", "As", "As", "Ga", "Ga", "Ga", "Ga", "Ga", "As", "As", "As", "As", "As", "Ga", "Ga", "Ga", "Ga", "Ga", "As", "As", "As", "As", "As", "Ga", "Ga", "Ga", "Ga", "Ga", "As", "As", "As", "As", "As", "Ni", "Ti", "Ti", "Ti", "Ti", "Ga", "Ga", "Ti", "Ga", "Ga", "Ga", "Ni", "Ni", "Ni", "Ni", "Ni", "Ni", "Ni", "Ni", "Ni", "Ni", "Ga", "Ti", "Ti", "Ga", "Ti", "Ti", "Ga", "Ga", "Ga", "Ti", "Ni", "Ni", "Ni", "Ni", "Ni", "Ni", "Ni", "Ni", "Ni", "Ni", "Ga", "Ga", "Ga", "Ga", "Ga", "Ti", "Ti", "Ti", "Ti", "Ti", "Ni", "Ni", "Ni", "Ni", "Ni", "Ni", "Ni", "Ni", "Ni", "Ni", "Ga", "Ga", "Ga", "Ga", "Ga", "Ti", "Ti", "Ti", "Ti", "Ti"], "cartesian_positions_angstrom": [[-0.454, 9.167, -15.354], [-0.889, 6.263, -15.338], [-3.462, 9.527, -15.346], [-3.811, 6.655, -15.309], [2.157, 8.73, -15.17], [-1.366, 3.682, -15.141], [-6.971, 4.189, -15.156], [-6.414, 7.188, -15.13], [-4.141, 3.936, -15.132], [1.846, 5.872, -15.116], [-2.164, 7.908, -14.072], [3.37, 7.119, -13.847], [-0.117, 1.997, -13.81], [-5.42, 5.448, -13.776], [-2.89, 2.428, -13.767], [0.328, 4.702, -13.707], [-1.778, 10.467, -13.608], [-2.468, 5.322, -13.507], [0.385, 7.631, -13.503], [-4.717, 8.222, -13.45], [-7.077, 4.15, -12.43], [2.289, 8.76, -12.376], [-4.271, 3.908, -12.347], [1.895, 6.056, -12.295], [-0.361, 6.0, -11.542], [0.086, 9.582, -11.494], [-3.881, 9.902, -11.479], [-4.04, 6.165, -11.403], [-2.068, 8.024, -11.422], [0.1, 2.112, -11.336], [-5.821, 3.233, -10.67], [-1.935, 1.875, -9.97], [1.976, 6.057, -9.953], [-5.988, 6.17, -9.812], [-2.103, 5.935, -9.685], [-1.999, 8.161, -8.671], [-2.035, 3.867, -8.507], [1.989, 7.99, -8.491], [2.012, 4.136, -8.467], [-5.989, 4.11, -8.45], [-0.07, 8.005, -7.144], [-3.941, 8.041, -7.144], [3.99, 7.984, -7.078], [-0.009, 4.013, -7.074], [-3.995, 3.99, -7.033], [-4.016, 1.969, -5.676], [-4.0, 6.036, -5.692], [-3.994, 10.003, -5.672], [0.002, 1.992, -5.687], [-0.018, 6.023, -5.685], [2.005, 6.015, -4.253], [-2.005, 2.005, -4.253], [-2.005, 6.015, -4.253], [-2.005, 10.024, -4.253], [-6.015, 6.015, -4.253], [2.005, 8.019, -2.835], [-2.005, 4.01, -2.835], [-2.005, 8.019, -2.835], [-6.015, 4.01, -2.835], [2.005, 4.01, -2.835], [-4.01, 8.019, -1.418], [4.01, 8.019, -1.418], [0.0, 4.01, -1.418], [0.0, 8.019, -1.418], [-4.01, 4.01, -1.418], [-4.01, 10.024, 0.0], [0.0, 2.005, 0.0], [0.0, 6.015, 0.0], [-4.01, 2.005, 0.0], [-4.01, 6.015, 0.0], [-2.005, 6.015, 1.418], [-2.005, 10.024, 1.418], [-6.015, 6.015, 1.418], [2.005, 6.015, 1.418], [-2.005, 2.005, 1.418], [-2.005, 8.019, 2.835], [-6.015, 4.01, 2.835], [2.005, 4.01, 2.835], [2.005, 8.019, 2.835], [-2.005, 4.01, 2.835], [0.0, 4.01, 4.253], [0.0, 8.019, 4.253], [-4.01, 4.01, 4.253], [-4.01, 8.019, 4.253], [0.0, 0.0, 4.253], [-0.011, 6.017, 5.672], [-4.004, 1.992, 5.671], [-4.017, 6.028, 5.675], [-3.999, 10.02, 5.674], [-0.003, 2.005, 5.695], [2.004, 6.025, 7.062], [-1.987, 10.0, 7.086], [-2.019, 6.038, 7.089], [-6.009, 6.042, 7.108], [-2.02, 1.989, 7.109], [-6.004, 3.992, 8.458], [-2.025, 4.026, 8.476], [2.015, 4.069, 8.53], [1.984, 7.978, 8.535], [-1.986, 8.016, 8.583], [-3.991, 12.012, 9.863], [-0.03, 4.042, 9.877], [-4.025, 4.027, 9.888], [-4.015, 8.059, 9.975], [0.03, 7.962, 10.032], [0.069, 2.01, 11.179], [-3.987, 6.024, 11.385], [-4.01, 2.022, 11.401], [-3.668, 10.11, 11.423], [-0.44, 5.913, 11.472], [-1.893, 1.107, 12.194], [-1.779, 10.658, 13.24], [-2.4, 5.535, 13.296], [-4.712, 8.538, 13.32], [0.483, 7.699, 13.322], [3.356, 7.372, 13.446], [-5.336, 5.685, 13.461], [-0.085, 2.127, 13.588], [0.394, 4.928, 13.612], [-2.942, 2.63, 13.641], [-2.113, 8.104, 13.766], [-6.864, 4.362, 14.785], [1.667, 3.377, 14.879], [2.163, 8.9, 14.919], [1.96, 6.12, 14.954], [-4.157, 4.156, 14.931], [-1.339, 3.84, 14.951], [-3.374, 9.781, 15.037], [-3.768, 6.885, 15.045], [-0.49, 9.345, 15.092], [-0.904, 6.48, 15.15], [-0.105, 2.11, 16.423], [-5.385, 5.697, 16.452], [3.516, 7.387, 16.478], [-5.728, 2.939, 16.514], [0.327, 4.875, 16.514], [-2.893, 2.536, 16.511], [0.72, 7.717, 16.53], [-2.554, 5.301, 16.539], [-4.92, 8.542, 16.542], [-2.142, 8.135, 16.595], [-0.886, 6.484, 17.976], [-3.357, 9.79, 18.037], [-1.681, 0.951, 18.045], [-4.159, 4.151, 18.04], [1.502, 3.25, 18.041], [-1.277, 3.701, 18.045], [-3.812, 6.86, 18.0], [1.927, 6.15, 18.02], [-0.497, 9.383, 17.982], [-6.937, 4.551, 18.072], [-2.918, 2.528, 19.552], [-5.319, 5.722, 19.668], [0.303, 4.93, 19.543], [-2.121, 8.133, 19.509], [3.484, 7.328, 19.577], [0.678, 7.741, 19.54], [-5.716, 2.922, 19.58], [-0.099, 2.113, 19.592], [-2.529, 5.351, 19.566], [-4.934, 8.51, 19.574], [-0.465, 9.315, 21.1], [-6.97, 4.463, 21.152], [-1.323, 3.748, 21.046], [-3.66, 6.994, 21.174], [1.851, 6.138, 21.094], [-0.906, 6.582, 21.082], [-3.323, 9.725, 21.059], [-1.752, 0.868, 21.101], [-4.065, 4.082, 21.158], [1.449, 3.383, 21.172], [-2.477, 5.306, 22.628], [-4.914, 8.559, 22.65], [0.696, 7.736, 22.726], [-5.739, 2.904, 22.614], [-0.146, 2.12, 22.589], [-2.876, 2.491, 22.649], [-5.322, 5.728, 22.576], [0.242, 4.959, 22.632], [-2.07, 8.182, 22.644], [3.457, 7.298, 22.648]]}, "structure_relaxed_in_r2scan": {"lattice_angstrom": [[4.01, 8.019, 0.0], [-8.019, 4.01, 0.0], [-3.166, -2.182, 39.377]], "species": ["Ni", "Ni", "Ni", "Ni", "Ni", "Ni", "Ni", "Ni", "Ni", "Ni", "Ga", "Ga", "Ti", "Ga", "Ga", "Ga", "Ti", "Ti", "Ti", "Ti", "Ni", "Ni", "Ni", "Ni", "As", "As", "As", "As", "Ti", "As", "Ga", "Ga", "Ga", "Ga", "Ga", "As", "As", "As", "As", "As", "Ga", "Ga", "Ga", "Ga", "Ga", "As", "As", "As", "As", "As", "Ga", "Ga", "Ga", "Ga", "Ga", "As", "As", "As", "As", "As", "Ga", "Ga", "Ga", "Ga", "Ga", "As", "As", "As", "As", "As", "Ga", "Ga", "Ga", "Ga", "Ga", "As", "As", "As", "As", "As", "Ga", "Ga", "Ga", "Ga", "Ga", "As", "As", "As", "As", "As", "Ga", "Ga", "Ga", "Ga", "Ga", "As", "As", "As", "As", "As", "Ga", "Ga", "Ga", "Ga", "Ga", "As", "As", "As", "As", "As", "Ni", "Ti", "Ti", "Ti", "Ti", "Ga", "Ga", "Ti", "Ga", "Ga", "Ga", "Ni", "Ni", "Ni", "Ni", "Ni", "Ni", "Ni", "Ni", "Ni", "Ni", "Ga", "Ti", "Ti", "Ga", "Ti", "Ti", "Ga", "Ga", "Ga", "Ti", "Ni", "Ni", "Ni", "Ni", "Ni", "Ni", "Ni", "Ni", "Ni", "Ni", "Ga", "Ga", "Ga", "Ga", "Ga", "Ti", "Ti", "Ti", "Ti", "Ti", "Ni", "Ni", "Ni", "Ni", "Ni", "Ni", "Ni", "Ni", "Ni", "Ni", "Ga", "Ga", "Ga", "Ga", "Ga", "Ti", "Ti", "Ti", "Ti", "Ti"], "cartesian_positions_angstrom": [[-0.479, 9.15, -15.364], [-0.896, 6.265, -15.354], [-3.448, 9.494, -15.35], [-3.807, 6.666, -15.339], [2.149, 8.717, -15.145], [-1.372, 3.668, -15.134], [-6.957, 4.148, -15.132], [-6.395, 7.199, -15.119], [-4.156, 3.933, -15.149], [1.852, 5.888, -15.146], [-2.169, 7.886, -14.073], [3.374, 7.081, -13.83], [-0.1, 1.979, -13.807], [-5.404, 5.457, -13.763], [-2.923, 2.418, -13.771], [0.338, 4.715, -13.749], [-1.779, 10.42, -13.523], [-2.461, 5.296, -13.499], [0.38, 7.635, -13.502], [-4.684, 8.166, -13.389], [-7.1, 4.154, -12.419], [2.289, 8.786, -12.355], [-4.271, 3.896, -12.328], [1.865, 6.032, -12.242], [-0.415, 5.933, -11.6], [0.076, 9.547, -11.482], [-3.89, 9.886, -11.5], [-4.044, 6.172, -11.433], [-2.051, 8.031, -11.414], [0.096, 2.148, -11.336], [-5.832, 3.194, -10.668], [-1.935, 1.9, -9.975], [1.989, 6.073, -9.93], [-5.981, 6.182, -9.834], [-2.106, 5.975, -9.68], [-1.991, 8.193, -8.634], [-2.039, 3.897, -8.506], [1.993, 8.014, -8.469], [2.016, 4.137, -8.452], [-5.987, 4.131, -8.456], [-0.068, 8.016, -7.128], [-3.933, 8.033, -7.13], [4.003, 7.995, -7.08], [-0.013, 4.018, -7.078], [-3.998, 3.996, -7.04], [-4.015, 1.979, -5.662], [-4.003, 6.034, -5.677], [-3.994, 10.01, -5.665], [0.001, 1.998, -5.677], [-0.017, 6.027, -5.675], [2.005, 6.015, -4.253], [-2.005, 2.005, -4.253], [-2.005, 6.015, -4.253], [-2.005, 10.024, -4.253], [-6.015, 6.015, -4.253], [2.005, 8.019, -2.835], [-2.005, 4.01, -2.835], [-2.005, 8.019, -2.835], [-6.015, 4.01, -2.835], [2.005, 4.01, -2.835], [-4.01, 8.019, -1.418], [4.01, 8.019, -1.418], [0.0, 4.01, -1.418], [0.0, 8.019, -1.418], [-4.01, 4.01, -1.418], [-4.01, 10.024, 0.0], [0.0, 2.005, 0.0], [0.0, 6.015, 0.0], [-4.01, 2.005, 0.0], [-4.01, 6.015, 0.0], [-2.005, 6.015, 1.418], [-2.005, 10.024, 1.418], [-6.015, 6.015, 1.418], [2.005, 6.015, 1.418], [-2.005, 2.005, 1.418], [-2.005, 8.019, 2.835], [-6.015, 4.01, 2.835], [2.005, 4.01, 2.835], [2.005, 8.019, 2.835], [-2.005, 4.01, 2.835], [0.0, 4.01, 4.253], [0.0, 8.019, 4.253], [-4.01, 4.01, 4.253], [-4.01, 8.019, 4.253], [0.0, 0.0, 4.253], [-0.01, 6.017, 5.666], [-4.006, 1.993, 5.662], [-4.016, 6.028, 5.667], [-3.998, 10.02, 5.666], [-0.004, 2.005, 5.688], [2.006, 6.015, 7.06], [-1.988, 9.997, 7.088], [-2.019, 6.036, 7.091], [-6.007, 6.042, 7.105], [-2.022, 1.989, 7.104], [-6.001, 3.993, 8.45], [-2.027, 4.026, 8.47], [2.018, 4.063, 8.524], [1.973, 7.977, 8.515], [-1.997, 8.015, 8.58], [-3.997, 12.011, 9.849], [-0.03, 4.029, 9.88], [-4.023, 4.012, 9.899], [-4.025, 8.065, 10.002], [0.023, 7.948, 10.037], [0.068, 2.001, 11.157], [-4.014, 6.016, 11.377], [-4.002, 2.008, 11.392], [-3.676, 10.142, 11.424], [-0.416, 5.892, 11.474], [-1.884, 1.138, 12.218], [-1.788, 10.64, 13.218], [-2.386, 5.555, 13.274], [-4.712, 8.536, 13.309], [0.477, 7.705, 13.308], [3.367, 7.376, 13.458], [-5.32, 5.678, 13.471], [-0.068, 2.107, 13.591], [0.403, 4.934, 13.633], [-2.957, 2.65, 13.646], [-2.111, 8.108, 13.742], [-6.835, 4.338, 14.765], [1.69, 3.384, 14.866], [2.13, 8.914, 14.904], [1.982, 6.115, 14.969], [-4.142, 4.168, 14.952], [-1.341, 3.86, 14.936], [-3.364, 9.766, 15.049], [-3.765, 6.894, 15.048], [-0.49, 9.332, 15.11], [-0.911, 6.473, 15.15], [-0.09, 2.114, 16.39], [-5.373, 5.7, 16.459], [3.526, 7.388, 16.469], [-5.731, 2.945, 16.51], [0.342, 4.884, 16.514], [-2.893, 2.545, 16.502], [0.716, 7.722, 16.522], [-2.55, 5.305, 16.558], [-4.918, 8.526, 16.556], [-2.149, 8.124, 16.584], [-0.889, 6.496, 17.998], [-3.343, 9.789, 18.033], [-1.649, 0.958, 18.026], [-4.179, 4.141, 18.057], [1.485, 3.241, 18.072], [-1.247, 3.68, 18.038], [-3.801, 6.865, 18.046], [1.928, 6.157, 18.001], [-0.508, 9.388, 17.982], [-6.942, 4.56, 18.082], [-2.905, 2.517, 19.54], [-5.325, 5.718, 19.67], [0.304, 4.937, 19.54], [-2.113, 8.141, 19.509], [3.483, 7.327, 19.574], [0.703, 7.746, 19.517], [-5.72, 2.917, 19.586], [-0.111, 2.102, 19.619], [-2.507, 5.332, 19.563], [-4.942, 8.54, 19.574], [-0.459, 9.304, 21.092], [-6.975, 4.441, 21.14], [-1.317, 3.748, 21.052], [-3.66, 7.006, 21.122], [1.838, 6.15, 21.109], [-0.888, 6.588, 21.064], [-3.315, 9.728, 21.063], [-1.761, 0.852, 21.114], [-4.052, 4.065, 21.122], [1.444, 3.387, 21.138], [-2.487, 5.327, 22.602], [-4.92, 8.543, 22.635], [0.693, 7.736, 22.749], [-5.724, 2.903, 22.607], [-0.135, 2.118, 22.576], [-2.868, 2.492, 22.642], [-5.315, 5.724, 22.541], [0.239, 4.959, 22.65], [-2.07, 8.182, 22.647], [3.46, 7.286, 22.665]]}}], "notes_on_the_results": {"notes": ["at electron barriers under 0.23 eV the Fermi level is inside r²SCAN's own conduction band, whose electrons may hold the barrier up", "the search could add or remove atoms at the chemical potentials given, as if from a reservoir, and the interface energy includes what that gained; had the two crystals been their only source, with pure elements left over, the same cells would give 1.30 J/m², or less if those elements reacted in turn", "the calculated gap is 0.2 to 0.4 eV narrower than the measured one"]}, "run_times": ["structure search with the learned potential PET-MAD, 3 runs (138 to 213 atoms): 644 to 1,088 s each on 16 vCPUs (AMD EPYC).", "r²SCAN relaxation in our DFT code, 2 runs (138 to 181 atoms): 197 to 265 s each on 16 vCPUs (AMD EPYC, Intel Xeon).", "r²SCAN single point in our DFT code (138 atoms): 1,091 s on 16 vCPUs (AMD EPYC).", "r²SCAN relaxation in our DFT code (213 atoms): 199 s on 60 vCPUs (AMD EPYC).", "r²SCAN single point in our DFT code, 2 runs (181 to 213 atoms): 244 to 253 s each on 60 vCPUs (AMD EPYC)."]}